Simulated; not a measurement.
{"material": "amorphous As₃₈S₆₂", "family": "infrared chalcogenide glasses", "design": {"base": "As", "second": "S", "second_percent": 62, "third": null, "third_percent": 0, "fourth": null, "fourth_percent": 0}, "nominal_atomic_percent": {"As": 38.0, "S": 62.0}, "method": "One cell of this glass, which learned potentials quenched from the melt and DFT then relaxed. One cell's values scatter about the glass's. The melts were cooled under a load, which was chosen to bring six trial glasses near their measured densities. So fast a quench leaves more disorder than a real glass has, and the composition may really crystallise or unmix. VASP then calculated the cells in r²SCAN+rVV10 at one k-point, without spin. A learned potential proposes how the ions follow a strain or a field, and directions in which it slides are pinned. That can leave one cell's modulus a fifth too high. The moduli are Voigt's averages, an upper bound. Neighbours are counted within 0.4 Å of the sum of their covalent radii but not across four-membered rings, and their means are over the atoms. The mean bond length averages each kind of bond's median. The formation energy is from the elements' crystals and molecules, with no correction. The electrons' responses are plain r²SCAN's. The spectrum is of independent electrons on a finer mesh, with the empty bands raised by HSE06's shift. Tauc's line is fitted where α is 100,000 to 400,000 per cm. The index is at 1550 nm, from that spectrum alone. The index leaves out the defects' absorption, below the Tauc gap or under 0.25 eV in r²SCAN. A nearly gapless cell's index can be a fifth from the others'.", "check_against_measurements": {"summary": "Against measurements on chalcogenide films and glasses, this method's mean error, and its root-mean-square error in a change, were: density 3% low and 4% (32 cases, and 1 with no value); Young's modulus 14% low and 20% (32 cases); index 7% high and 11% (18 cases); dielectric constant κ 4% high and 24% (8 cases, and 2 with no value); Tauc gap 22% low and 29% (27 cases). Over amorphous materials of all sorts, they were 1% high and 2% for 50 bond lengths, and 1% high and 13% for 53 coordination numbers. Between like materials the Tauc gap did no better than predicting no change. There were too few cases to judge dielectric constant κ. No formation energy or thermal conductivity was compared.", "properties": {"density": {"bar": "met", "least_change_taken_as_resolved": "10%"}, "Young's modulus": {"bar": "missed, with an error in a change of 20%, against a bar of 13% and 44% for predicting no change", "least_change_taken_as_resolved": "22%"}, "refractive index": {"bar": "missed, with an error in a change of 11%, against a bar of 3.5% and 22% for predicting no change", "least_change_taken_as_resolved": "13%"}, "mean bond length": {"bar": "missed, with an error in a change of 2.7% among films, against a bar of 2% and 22% for predicting no change", "least_change_taken_as_resolved": "4%"}, "mean coordination number": {"bar": "missed, with an error in a change of 13% (15% among films), against a bar of 10% and 69% for predicting no change", "least_change_taken_as_resolved": "17%"}}, "failed": {"Tauc gap, between like materials": "an error in a change of 29%, against a bar of 9% and 24% for predicting no change"}}, "atoms_in_the_cell": {"As": 38, "S": 62}, "density_g_per_cm3": 2.994, "youngs_modulus_gpa": 13.768, "mean_coordination": 2.38, "mean_bond_length_angstrom": 2.27, "formation_energy_ev_per_atom": -0.074, "static_dielectric_constant": 7.757, "refractive_index": 2.381, "tauc_gap_ev": 2.259, "bulk_modulus_gpa": 12.216, "shear_modulus_gpa": 5.246, "electronic_dielectric_constant": 5.623, "hse06_gap_between_levels_at_gamma_ev": 2.306, "failures": [], "structure_from_the_learned_potential": {"cubic_cell_side_angstrom": 13.736, "positions_angstrom": {"As": [[0.245, 11.51, 5.348], [4.236, 11.391, 9.16], [7.44, 2.948, 6.586], [10.193, 7.519, 1.226], [9.035, 3.831, 3.514], [3.125, 6.027, 8.0], [7.25, 2.506, 10.954], [4.236, 13.244, 4.168], [3.362, 5.06, 2.538], [10.346, 7.216, 7.726], [7.668, 0.921, 1.033], [1.267, 7.775, 11.995], [12.447, 12.654, 8.896], [5.813, 5.282, 10.333], [8.239, 8.928, 5.327], [13.135, 10.241, 2.033], [11.153, 0.809, 1.385], [3.017, 10.592, 2.818], [10.334, 2.002, 4.705], [9.381, 9.197, 10.032], [12.528, 12.884, 12.242], [5.928, 12.045, 13.676], [4.992, 1.284, 8.495], [1.307, 0.502, 7.217], [2.377, 2.858, 5.357], [11.765, 6.066, 4.059], [12.98, 3.096, 10.858], [5.258, 7.921, 3.596], [12.631, 8.692, 6.035], [0.112, 3.365, 0.974], [1.292, 6.134, 5.003], [10.884, 5.437, 10.668], [7.307, 11.913, 5.572], [10.726, 10.088, 12.956], [1.601, 9.104, 8.749], [4.254, 6.789, 12.514], [3.296, 2.293, 0.414], [6.559, 8.709, 13.221]], "S": [[1.936, 2.671, 7.602], [3.924, 11.973, 12.546], [6.778, 0.177, 12.778], [6.291, 9.869, 5.993], [7.133, 1.084, 9.191], [8.934, 10.873, 4.387], [5.107, 3.254, 11.125], [7.041, 3.67, 4.464], [12.758, 0.52, 7.312], [3.98, 12.988, 10.792], [12.206, 2.553, 2.341], [0.07, 13.539, 10.491], [1.292, 0.855, 4.992], [8.832, 1.188, 6.148], [8.1, 7.243, 12.322], [9.473, 1.948, 0.221], [5.185, 8.576, 11.44], [7.41, 10.699, 12.556], [12.403, 10.723, 11.575], [8.665, 10.99, 8.828], [6.535, 2.908, 1.138], [8.747, 6.099, 0.145], [13.538, 12.126, 3.218], [6.366, 12.676, 3.663], [11.21, 11.126, 1.196], [1.591, 1.854, 1.833], [3.431, 12.708, 2.093], [1.963, 9.619, 10.91], [4.848, 12.901, 7.595], [9.26, 12.366, 10.266], [11.429, 8.529, 9.233], [2.63, 6.171, 11.038], [5.188, 6.261, 1.991], [2.691, 7.939, 0.007], [10.981, 5.179, 8.396], [1.834, 6.737, 2.886], [11.654, 8.052, 13.295], [3.385, 11.275, 4.971], [10.724, 3.21, 11.082], [9.85, 5.34, 5.028], [0.896, 9.336, 5.142], [13.709, 2.118, 12.793], [8.329, 7.651, 8.752], [11.938, 10.806, 6.181], [0.539, 4.019, 4.721], [4.85, 2.242, 2.1], [7.867, 4.464, 9.893], [11.336, 8.284, 4.181], [2.947, 4.544, 0.353], [2.122, 11.206, 8.223], [5.433, 1.935, 6.36], [0.86, 10.763, 0.324], [11.425, 5.753, 1.845], [5.251, 5.257, 8.125], [7.498, 7.718, 3.509], [10.034, 0.252, 3.261], [0.598, 12.726, 13.688], [5.06, 9.752, 2.25], [3.604, 8.228, 8.047], [13.102, 5.325, 11.265], [10.46, 13.719, 9.348], [3.405, 5.683, 5.721]]}}, "structure_relaxed_by_dft": {"cubic_cell_side_angstrom": 13.893, "positions_angstrom": {"As": [[0.27, 11.623, 5.41], [4.299, 11.536, 9.304], [7.455, 2.996, 6.598], [10.3, 7.558, 1.241], [9.084, 3.924, 3.568], [3.121, 6.149, 8.05], [7.309, 2.592, 11.063], [4.295, 13.353, 4.178], [3.334, 5.141, 2.577], [10.571, 7.25, 7.836], [7.727, 0.91, 1.033], [1.337, 7.882, 12.08], [12.646, 12.756, 8.987], [5.73, 5.299, 10.435], [8.274, 8.997, 5.363], [13.398, 10.39, 2.059], [11.235, 0.844, 1.482], [3.064, 10.713, 2.861], [10.425, 2.103, 4.752], [9.545, 9.338, 10.009], [12.691, 12.964, 12.379], [6.04, 12.182, 13.765], [5.105, 1.235, 8.555], [1.355, 0.45, 7.176], [2.355, 2.877, 5.345], [11.796, 6.171, 4.151], [12.964, 3.16, 11.137], [5.222, 8.042, 3.594], [12.773, 8.801, 6.007], [0.058, 3.35, 1.02], [1.28, 6.187, 5.081], [10.996, 5.564, 10.899], [7.411, 12.036, 5.591], [10.94, 10.184, 13.201], [1.731, 9.201, 8.842], [4.299, 6.935, 12.705], [3.284, 2.343, 0.451], [6.743, 8.845, 13.309]], "S": [[2.041, 2.6, 7.59], [3.998, 12.194, 12.674], [6.937, 0.161, 12.898], [6.399, 10.021, 6.102], [7.257, 1.167, 9.276], [9.034, 10.926, 4.434], [5.138, 3.236, 11.242], [7.079, 3.613, 4.444], [12.973, 0.455, 7.385], [4.057, 13.168, 10.903], [12.346, 2.556, 2.439], [0.044, 13.674, 10.621], [1.296, 0.874, 4.963], [9.011, 1.345, 6.295], [8.386, 7.495, 12.407], [9.545, 2.01, 0.327], [5.259, 8.7, 11.626], [7.469, 10.865, 12.57], [12.641, 10.78, 11.795], [8.757, 11.111, 8.814], [6.554, 2.874, 1.15], [8.87, 6.229, 0.023], [13.717, 12.262, 3.273], [6.418, 12.722, 3.669], [11.471, 11.273, 1.228], [1.582, 1.881, 1.885], [3.459, 12.817, 2.105], [2.114, 9.725, 11.003], [5.025, 12.984, 7.718], [9.408, 12.456, 10.248], [11.627, 8.672, 9.271], [2.735, 6.282, 11.173], [5.139, 6.379, 2.002], [2.676, 8.059, 13.89], [11.232, 5.26, 8.621], [1.795, 6.79, 2.953], [11.847, 8.135, 13.566], [3.448, 11.393, 5.022], [10.693, 3.367, 11.37], [9.859, 5.437, 5.109], [0.9, 9.461, 5.182], [13.736, 2.091, 13.005], [8.527, 7.709, 8.808], [12.114, 10.925, 6.214], [0.483, 4.092, 4.818], [4.862, 2.255, 2.123], [7.844, 4.602, 10.073], [11.444, 8.406, 4.153], [2.938, 4.601, 0.39], [2.217, 11.312, 8.301], [5.509, 1.843, 6.4], [0.956, 10.983, 0.345], [11.451, 5.766, 1.948], [5.188, 5.217, 8.227], [7.455, 7.747, 3.594], [10.103, 0.302, 3.352], [0.588, 12.924, 13.883], [5.09, 9.862, 2.23], [3.727, 8.316, 8.117], [13.151, 5.354, 11.684], [10.614, 13.797, 9.323], [3.381, 5.689, 5.799]]}}, "run_times": ["melt and quench on a learned NEP in LAMMPS, and an anneal on PET-MAD-S 1.6, 6 runs (100 atoms): 1,038 to 1,188 s each on 4 vCPUs (AMD EPYC).", "r²SCAN+rVV10 relaxation in VASP, 6 runs (100 atoms): 292 to 2,108 s each on 16 vCPUs (AMD EPYC, Intel Xeon).", "r²SCAN response to a field in VASP, 3 runs (100 atoms): 864 to 2,377 s each on 16 vCPUs (AMD EPYC, Intel Xeon).", "r²SCAN+rVV10 force constants in VASP, with no result: 336 s on 16 vCPUs (AMD EPYC).", "r²SCAN+rVV10 elastic constants in VASP, with no result, 2 runs: 242 to 657 s each on 16 vCPUs (AMD EPYC).", "HSE06 levels in VASP, 4 runs (100 atoms): 161 to 444 s each on 16 vCPUs (AMD EPYC, Intel Xeon).", "r²SCAN optical spectrum in VASP, 4 runs (100 atoms): 375 to 690 s each on 16 vCPUs (Intel Xeon).", "r²SCAN+rVV10 force constants in VASP, 2 runs (100 atoms): 428 to 541 s each on 16 vCPUs (AMD EPYC, Intel Xeon).", "r²SCAN+rVV10 elastic constants in VASP, 4 runs (100 atoms): 637 to 1,098 s each on 16 vCPUs (AMD EPYC, Intel Xeon).", "r²SCAN response to a field in VASP, with no result: 77 s on 16 vCPUs (Intel Xeon)."]}